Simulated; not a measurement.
{"formula": "Ba2Cu2Al", "space_group": "R-3m", "property": "plasma frequency and Fermi velocity", "method": {"name": "r²SCAN+rVV10", "program": "The DFT code and BoltzTraP2 26.3.1", "known_error": "In our tests on 28 metals, its plasma frequencies missed the measured ones by 13% in the median and were mostly too high, most of all in the magnets Fe and FeSn, at 1.7 and 2.6 times the measured."}, "notes": ["BoltzTraP2 interpolated the bands from 438 irreducible k-points. The sums over the Fermi surface are at 300 K, without spin–orbit coupling. The plasma frequency is Drude's, unscreened. All electrons are taken to have one mean free path λ, which isn't calculated. Correlations that make electrons heavier are left out.", "These are the figures of the magnetic order that is given, and can change much with that order."], "caution": "The crystal's structure or ground state is in some doubt; see the notes after the results.", "structure": {"cell": {"a": 4.308, "c": 28.463}, "sites": [["Ba", "6c", 0, 0, 0.4284], ["Cu", "6c", 0, 0, 0.3205], ["Al", "3a", 0, 0, 0]], "relaxed_in": "r²SCAN+rVV10", "starting_structure": "a calculated one from the Alexandria database"}, "values": {"plasma_frequency_eV": 3.73, "rms_fermi_velocity_1e5_m_per_s": 5.68, "resistivity_times_mean_free_path_1e-16_ohm_m2": 22.1, "lowest_plasma_frequency_eV": 2.25, "highest_plasma_frequency_eV": 4.28, "resistivity_times_mean_free_path_along_best_axis_1e-16_ohm_m2": 17.8, "resistivity_times_mean_free_path_along_worst_axis_1e-16_ohm_m2": 43.1, "spin_polarisation_of_current_percent": -6}, "ground_state": {"method": "r²SCAN+rVV10", "program": "dft", "energy_above_hull_meV_per_atom": 2, "magnetic_order": "ferromagnetic", "kind_of_order_is_decided_in_this_method": false}, "notes_on_the_results": {"notes": ["The plasma frequency is 4.28 eV in the ab plane and 2.25 along c, with a root mean square of 3.73.", "The resistivity times λ is 17.8 × 10⁻¹⁶ Ω m² in the ab plane and 43.1 along c, with a harmonic mean of 22.1.", "The mean plasma frequency is 2.56 eV for the majority spin and 2.71 eV for the minority spin, which add in squares. In these sums the two spins have 0.24 and 0.27 states per eV and atom, with root-mean-square velocities of 5.69 and 5.67 × 10⁵ m/s. With one relaxation time, the current's spin polarisation is 6%, in favour of the minority spin.", "The remaining notes are on the crystal's structure and ground state.", "The magnetic order is undecided, since no order with opposed spins was tried. DFT often gives a metal weak moments that the real one lacks, so this one's may not be real."]}, "run_times": {"this_property": ["r²SCAN+rVV10 single point with band energies, 5 runs (5 atoms, 722 k-points, spin-polarised): from 15 s (bands at 66 k-points) to 29 s (bands at 438 k-points) on 16 vCPUs (AMD EPYC), summing to 1.9 min.", "BoltzTraP2, band interpolation and Boltzmann transport, 3 runs (5 atoms, 8 bands): from 8 s (66 irreducible k-points) to 8 s (438 irreducible k-points) on 4 vCPUs (AMD EPYC), summing to 24 s.", "Together these used 31 vCPU-minutes."]}}